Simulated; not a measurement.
{"formula": "CaCN2", "space_group": "R-3m", "property": "Seebeck coefficient against doping and temperature", "of": {"carriers": "electrons"}, "method": {"name": "Boltzmann equation at a constant relaxation time, on HSE06's bands with spin–orbit coupling, as our own script fitted them to its levels and r²SCAN's", "program": "The DFT code and BoltzTraP2 26.3.1"}, "notes": ["BoltzTraP2 interpolated the bands from 174 k-points that symmetry leaves distinct, and misses further points near the edges by about 1 meV.", "Each mass is that of one parabolic band with as many electrons and the same conductivity or Seebeck coefficient.", "The values without an axis are for grains of all orientations side by side.", "While one sign of carrier conducts, the coefficient depends on how the relaxation time changes with energy, and not on its length. The second set of values has scattering in proportion to the density of states, which in doped crystals missed measurements by more, nearly always falling short, and sometimes had the wrong sign.", "Doping only moves the Fermi level in the static crystal's bands, which is crude at 10²¹ per cm³. Phonon drag and polarons are left out, and whether the crystal can be so doped or so heated isn't calculated.", "The remaining notes are on the crystal's structure and ground state.", "The gap in r²SCAN is typically 20 to 30% too narrow, by our tests."], "caution": "Some of these results are doubtful; see the notes after them.", "values": {"net_doping_per_cm3": [1e+18, 1e+19, 1e+20, 1e+21], "seebeck_coefficient_microvolt_per_K": {"300 K": [-432, -239, -83, -35], "600 K": [-522, -326, -146, -68], "900 K": [-581, -384, -199, -100]}, "seebeck_coefficient_with_scattering_by_density_of_states_microvolt_per_K": {"300 K": [-383, -195, -56, 27], "600 K": [-473, -278, -105, 17], "900 K": [-524, -327, -142, 0]}, "seebeck_coefficient_by_axis_microvolt_per_K": {"a": {"300 K": [-432, -239, -83, -33], "600 K": [-523, -326, -147, -65], "900 K": [-581, -384, -199, -97]}, "c": {"300 K": [-431, -238, -81, -45], "600 K": [-520, -324, -144, -81], "900 K": [-580, -383, -198, -112]}}, "conductivity_over_relaxation_time_1e18_per_ohm_m_s": {"300 K": [0.047, 0.47, 4.6, 39], "600 K": [0.046, 0.46, 4.5, 39], "900 K": [0.045, 0.45, 4.4, 38]}, "conductivity_over_relaxation_time_by_axis_1e18_per_ohm_m_s": {"a": {"300 K": [0.056, 0.56, 5.5, 48], "600 K": [0.055, 0.55, 5.4, 47], "900 K": [0.054, 0.54, 5.3, 45]}, "c": {"300 K": [0.028, 0.28, 2.7, 23], "600 K": [0.027, 0.27, 2.6, 23], "900 K": [0.026, 0.26, 2.6, 23]}}, "fermi_level_above_the_conduction_band_bottom_eV": {"300 K": [-0.06, 0.0, 0.12, 0.5], "600 K": [-0.18, -0.06, 0.1, 0.48], "900 K": [-0.33, -0.14, 0.07, 0.45]}, "conductivity_mass_in_electron_masses": {"300 K": [0.6, 0.6, 0.61, 0.71], "600 K": [0.61, 0.61, 0.63, 0.73], "900 K": [0.63, 0.63, 0.65, 0.74]}, "seebeck_mass_in_electron_masses": {"300 K": [0.62, 0.62, 0.62, 1.2], "600 K": [0.63, 0.63, 0.63, 1.2], "900 K": [0.66, 0.66, 0.68, 1.2]}, "highest_power_factor_over_relaxation_time_1e10_W_per_m_K2_s": {"300 K": 5.0, "600 K": 18, "900 K": 38}, "doping_at_that_power_factor_per_cm3": {"300 K": 1e+21, "600 K": 1e+21, "900 K": 1e+21}, "seebeck_coefficient_at_that_power_factor_microvolt_per_K": {"300 K": -35, "600 K": -68, "900 K": -100}, "with_a_coefficient_of_at_least_100_microvolt_per_K": {"highest_power_factor_over_relaxation_time_1e10_W_per_m_K2_s": {"300 K": 3.5, "600 K": 9.7}, "doping_at_that_power_factor_per_cm3": {"300 K": 4e+19, "600 K": 1e+20}, "seebeck_coefficient_at_that_power_factor_microvolt_per_K": {"300 K": -131, "600 K": -126}}, "gap_of_these_bands_eV": 4.81}, "structure": {"cell": {"a": 3.683, "c": 14.795}, "sites": [["Ca", "3a", 0, 0, 0], ["C", "3b", 0, 0, 0.5], ["N", "6c", 0, 0, 0.417]], "relaxed_in": "r²SCAN", "starting_structure": "a measured one from the Crystallography Open Database"}, "ground_state": {"method": "r²SCAN", "program": "dft", "energy_above_hull_meV_per_atom": 0, "magnetic_order": "none"}, "notes_on_the_results": {"notes": ["The bands are r²SCAN's, corrected by a fit to HSE06's own levels at 64 k-points. Near the edges the fit misses a point that is left out of it by about 1 meV, on average.", "The bands have a gap of 4.81 eV, against a gap of 3.98 eV in r²SCAN with spin–orbit coupling.", "Within 0.3 eV of their bottom, the conduction bands have minima at Γ (one valley).", "The highest power factor is sought among the dopings of 10¹⁷ to 10²¹ per cm³ that give the coefficient the carriers' own sign, and leave the Fermi level within 0.5 eV of the gap. At 300, 600 and 900 K it is still rising at one of those limits. At 300 and 600 K its coefficient is under 100 μV/K in size, so the carriers' own conduction of heat would leave a poor thermoelectric."], "on_the_method": {"known_error": "In our only tests with gaps over 1 eV in r²SCAN, on three oxides and TiCoSb, whose gaps reach 2.2 eV, it fell short of all 14 measured coefficients, typically by a third."}}, "run_times": {"this_property": ["r²SCAN+SOC single point with band energies, 5 runs (4 atoms, 196 k-points): from 5 s (bands at 4 k-points) to 15 s (bands at 107 k-points) on 4 vCPUs (AMD EPYC), summing to 44 s.", "Gaussian-process model of a hybrid's correction to the bands, 3 runs: 1 to 2 s each on 4 vCPUs (AMD EPYC), summing to 4 s.", "HSE06+SOC single point with band energies, 2 runs (4 atoms, 108 k-points, light settings): 18 s (bands at 28 k-points) and 19 s (bands at 20 k-points) on 16 vCPUs (AMD EPYC).", "BoltzTraP2, band interpolation and Boltzmann transport (4 atoms, 5 bands, 174 irreducible k-points): 13 s on 4 vCPUs (AMD EPYC).", "BoltzTraP2, band interpolation and search for valleys (4 atoms, 5 bands, 174 irreducible k-points): 4 s on 4 vCPUs (AMD EPYC).", "Together these used 14 vCPU-minutes."]}}